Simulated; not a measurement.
{"formula": "SrLaRhO4", "space_group": "I4mm", "property": "dielectric response", "method": {"name": "r²SCAN perturbation theory, at 0 K", "program": "dft", "known_error": "In our tests against measurements, in r²SCAN, electronic permittivities were typically 5% off (81 crystals)."}, "notes": ["HSE06, or a U, can also open a gap in a crystal that is really a metal, and an insulator's response then doesn't apply to it."], "caution": "The crystal's structure or ground state is in some doubt; see the notes after the results.", "structure": {"cell": {"a": 3.961, "c": 12.389}, "sites": [["Sr", "2a", 0, 0, 0], ["La", "2a", 0, 0, 0.2807], ["Rh", "2a", 0, 0, 0.6345], ["O", "2a", 0, 0, 0.4679], ["O", "2a", 0, 0, 0.8048], ["O", "4b", 0, 0.5, 0.152]], "relaxed_in": "r²SCAN", "starting_structure": "a calculated one from the Alexandria database"}, "values": {"static_permittivity": null, "electronic_permittivity": null, "ionic_permittivity": null, "refractive_index": null, "principal_refractive_indices": null, "birefringence": null, "reflectance_below_the_gap": null, "electronic_polarisability_Å3_per_formula_unit": null, "static_permittivity_tensor": null, "electronic_permittivity_tensor": null, "born_charges_e": null, "infrared_active_frequencies_cm-1": null, "permittivity_that_each_adds": null, "other_optical_frequencies_cm-1": null, "highest_polar_longitudinal_frequency_cm-1": null}, "ground_state": {"method": "r²SCAN", "program": "dft", "energy_above_hull_meV_per_atom": 30, "magnetic_order": "none"}, "notes_on_the_results": {"notes": ["No permittivity is given. In r²SCAN the crystal has no gap, so it screens a steady field completely.", "The crystal has no gap in r²SCAN, and a separate run found one of 1.51 eV in HSE06. In our tests on eight semiconductors of Ru or Ir, HSE06's gaps were 0.3 eV wider than measured on average, and r²SCAN's were the nearer in six.", "The remaining notes are on the crystal's structure and ground state.", "The ground state's bands, in r²SCAN, touch or overlap only slightly, and that functional can close a real gap."]}}